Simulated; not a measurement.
{"formula": "MgPd7Te2", "space_group": "I4/mmm", "property": "orbital make-up of the electronic states", "method": {"name": "r²SCAN, with Löwdin's projections of the states", "program": "our DFT code", "known_error": "In our tests on 61 crystals, our DFT code and VASP agreed within 0.05 eV on a centre and 1 point on a share nine times in ten, but another choice of orbitals often changes a share by 10 to 60% of itself, and typically moves a centre by 0.1 eV, or by 0.3 for an early metal's d and 0.7 for a metal's p."}, "notes": ["Our DFT code projects the states on free atoms' orbitals, made orthogonal by Löwdin's method, and our own script averages over energy, so counts and shares are approximate.", "A shell's centre is the mean energy of the middle 80% of its filled states, over all its element's atoms, and its marks are the means around their 10% and 90% points. Its count includes its share of the bonds, so a formally empty shell has one too.", "Energies are from the Fermi level, and states are counted down to −12 eV, or −17 for Te 5s and Te 5p. A shell may have gaps between its marks, so its centre is a mean and needn't be a level. Weight in a distant band can pull a mark far out, and the centre too.", "Densities of states are of both spins, and are converged to about 5%, except beside narrow peaks and in dips. Those at the Fermi level are averaged over about 0.1 eV, so beside a steep edge they take in its tail.", "The rest of the states lies in shells that aren't named, such as most elements' outer s, or in no orbital, as between the atoms. Most metals' empty p shells aren't projected on, so their neighbours' counts and shares take in part of that weight.", "These states are calculated without spin–orbit coupling, which would split Te 5p."], "structure": {"cell": {"a": 4.007, "c": 22.257}, "sites": [["Mg", "2a", 0, 0, 0], ["Pd", "2b", 0, 0, 0.5], ["Pd", "4d", 0, 0.5, 0.25], ["Pd", "8g", 0, 0.5, 0.0866], ["Te", "4e", 0, 0, 0.3343]], "relaxed_in": "r²SCAN", "starting_structure": "a calculated one from the Alexandria database"}, "values": {"filled_shells": {"Pd 4d": {"electrons_per_atom": 9.4, "centre_eV": -2.9, "lower_mark_eV": -4.8, "upper_mark_eV": -1.3}, "Te 5s": {"electrons_per_atom": 1.7, "centre_eV": -12.69, "lower_mark_eV": -13.3, "upper_mark_eV": -6.1}, "Te 5p": {"electrons_per_atom": 4.1, "centre_eV": -4.77, "lower_mark_eV": -6.4, "upper_mark_eV": -0.9}}, "states_at_the_fermi_level_per_eV_per_atom": 0.46, "mean_states_per_eV_per_atom_in_ranges_from_the_fermi_level": {"−1.5 to 0 eV": 0.68, "−0.3 to 0 eV": 0.42, "0 to 0.3 eV": 0.49, "0 to 1.5 eV": 0.39}, "shares_at_the_fermi_level_percent": {"Pd 4d": 55, "Te 5p": 28, "Te 5s": 1, "the rest": 15}, "states_at_the_fermi_level_per_eV_per_atom_of_its_element": {"Pd 4d": 0.37, "Te 5s": 0.022, "Te 5p": 0.65}}, "ground_state": {"method": "r²SCAN", "program": "our DFT code", "energy_above_hull_meV_per_atom": 44, "magnetic_order": "none"}, "notes_on_the_results": {"notes": ["Within 1.5 eV of the Fermi level the density of states, per eV and atom and averaged over about 0.1 eV, is highest (1.32) at the lower end of that range. Within 1.5 eV of the Fermi level it is lowest (0.30) at +0.55 eV."]}, "run_times": {"this_property": ["Our DFT code, r²SCAN single point with density of states (10 atoms, 9×9×9 k-mesh, 17×17×17 k-mesh for the density of states): 40 s on 16 vCPUs (AMD EPYC)."]}}